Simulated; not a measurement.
{"formula": "Sr2Pt3CuAl4", "space_group": "P-4m2", "property": "optical response and colour of a metal", "method": {"name": "r²SCAN", "program": "dft", "known_error": "In our tests on 21 metals, its reflectance near 633 nm missed the measured one by 4 percentage points in the median, but by 19 to 28 in copper, TiN and AuAl₂, and in an earlier test by 38 in VN."}, "notes": ["The spectrum is that of independent particles, without local fields or spin–orbit coupling. The free electrons' damping isn't calculated, but taken as 0.1 eV. The transitions between bands are smeared by 0.1 eV, and their lifetimes, which would smooth peaks and dips, are left out.", "A reflectance is a flat surface's at normal incidence, and the colour is that of its mirror reflection in daylight. They and ε are means over polarisations. The film is free-standing and has that mean ε, and the sunlight is AM1.5G. The sphere is far smaller than the wavelength, and a value for a range is a mean over photon energy.", "The lowest plasmon is taken as the first energy at which ε₁ rises through zero with an ε₂ under 2, or under 5 if that zero is sharp. The strongest peak of energy loss can lie far higher. Over 8 eV ε₁ often grazes zero, so the plasmon can be many eV wide, and another zero could have counted. Its energy hasn't been tested against measurement."], "structure": {"cell": {"a": 4.385, "c": 10.192}, "sites": [["Sr", "2g", 0, 0.5, 0.2436], ["Pt", "1a", 0, 0, 0], ["Pt", "2g", 0, 0.5, 0.6301], ["Cu", "1b", 0.5, 0.5, 0], ["Al", "1c", 0.5, 0.5, 0.5], ["Al", "1d", 0, 0, 0.5], ["Al", "2g", 0, 0.5, 0.8818]], "relaxed_in": "r²SCAN", "starting_structure": "a calculated one from the Alexandria database"}, "values": {"unscreened_plasma_energy_of_free_electrons_eV": 4.66, "least_unscreened_plasma_energy_over_polarisations_eV": 3.45, "polarisation_of_plasmon_and_onset": "across c", "lowest_plasmon_eV": 13.71, "interband_onset_eV": null, "reflectance_percent": {"450 nm": 65, "550 nm": 68, "633 nm": 69, "650 nm": 69}, "permittivity_at_633_nm": {"ε1": -12, "ε2": 14}, "interband_ε2": {"0.5 eV": 87, "0.75 eV": 59, "1 eV": 41, "1.25 eV": 30, "1.5 eV": 19, "2 eV": 14, "3 eV": 4.2, "5 eV": 5.1}, "plasmonic_quality_−ε1/ε2_at_633_nm": 0.85, "colour_CIELAB": {"L*": 86, "a*": -1, "b*": 3, "C*": 4}, "sunlight_absorbed_by_an_opaque_piece_percent": 30, "daylight_through_a_10_nm_film_percent": 33, "width_of_hyperbolic_range_eV": 0.0, "absorption_of_a_small_sphere_in_water_um2_per_um3": {"400 to 700 nm": 31, "700 to 1350 nm": 4.3}, "mean_interband_ε2_from_800_to_2500_nm": 44}, "ground_state": {"method": "r²SCAN", "program": "dft", "energy_above_hull_meV_per_atom": 19, "magnetic_order": "none"}, "notes_on_the_results": {"notes": ["The free electrons' plasma energy is 4.66 eV (5.2 across c and 3.5 along c). The plasmon is given for light polarised across c, where the crystal conducts best. That polarisation's ε₁ first rises through zero at 4.65 eV, but with an ε₂ of 4.0 that is too damped to count as a plasmon. With such a loss a zero counts only if its width is under a fifth of its energy, and this one's width is 2.84 eV. The lowest zero that is sharp, or has little loss, is the plasmon at 13.71 eV.", "Up to 8 eV, the mean ε₂ of the transitions between bands has local peaks of 6.5 at 3.6 eV and 5.9 at 5.4 eV. For light polarised across c, the ε₂ of the transitions between bands is already over 1 at 0.3 eV, the lowest energy that is looked at, so no onset is given. A clear window, in which it stays under 1 just above the plasmon, is looked for only where the plasmon lies under 5 eV.", "At 633 nm, depending on the polarisation, it reflects 67% across c and 72% along c, a contrast of 5 points.", "Between 0.5 and 5 eV, a small sphere of it in water absorbs with its most prominent peak at 3.04 eV, where its cross-section for each volume is 79 μm² per μm³ and ε is −2.8 + 3.1i for the polarisation that absorbs most. The sphere's plasmon needs ε₁ near −3.5 and a small ε₂.", "From 4.07 eV to 4.65 eV, ε₁ is negative for one polarisation and positive for another, and that is the widest of several such stretches. But to count as hyperbolic it has to be larger in size than ε₂ in both, and no such range is 0.05 eV wide. Within that stretch it comes nearest at 4.39 eV, where ε is −0.80 + 4.0i across c and 0.98 + 5.0i along c."]}, "run_times": {"this_property": ["r²SCAN single point with independent-particle optics (10 atoms, 294 k-points, 147-point k-mesh for the optics, 139 bands, k·p interpolation between the k-points): 1.9 min on 4 vCPUs (AMD EPYC)."]}}